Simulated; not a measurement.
{"material": "amorphous SiO₂/largely crystalline HfO₂ with an oxide layer of 75% Ca and 25% Sn", "family": "dipole layers between amorphous silica and largely crystalline hafnia", "design": {"dopant": "Sn", "codopant": "Ca", "share": 75}, "added_cations_1e14_per_cm2": {"Ca": 5.44, "Sn": 1.81}, "method": "Learned potentials made this structure. NEP89 quenched the two films, and PET-MAD relaxed them, and then, with every mass set to 25 u, melted the middle of the stack at 5000 K, held it at 3200 K for 4.5 ps, cooled it to 1400 K in 9 ps and then to 100 K, and relaxed it. r²SCAN at 500 eV (PAW, Γ point, dipole correction) then relaxed it for up to 12 steps, towards 0.12 eV/Å. Atoms tagged 0 stayed where the potentials put them, and those tagged 2 moved as one body. The undoped stacks' and crystalline oxides' values were calculated beforehand in the DFT code, with the same PAW files. A threshold shift is the vacuum step of a blank, which is the same stack with a layer of HfO₂, less this stack's.", "check_against_measurements": "This method missed its check: for six elements, differences between mean shifts were 0.32 V off, where 0.25 was allowed and predicting no change gives 0.44. That supports a large change's direction, and not its size. The other quantities are unchecked. No measured shift was compared for Ca. No measured shift was compared for Sn.", "limits": "There is no silicon channel, gate metal or fixed charge, and the layer was put at the interface by hand. The potentials have no explicit long-range electrostatics. PET-MAD's energies favour large dipoles more than r²SCAN's do, so it probably exaggerates differences between layers. The slab's free faces can set its gap. The melt's height is fixed by an assumed volume for each oxide, which the added thickness mostly repeats.", "note": "This is one small glass. Its step scatters from glass to glass by 0.6 to 1.2 V, depending on the layer, so only the mean of many is a prediction. A state's shares are as the DFT code divides it among the atoms, and another division would give other shares.", "zero_of_the_shifts": "The blank only adds HfO₂ to HfO₂, which should shift nothing, yet its vacuum step lies 0.26 ± 0.05 V from that of the stack with no layer, for an unknown cause. So the zero of these shifts is unsure by about that much, and those from the blank were mostly more negative than the measured ones.", "threshold_shift_of_all_cells_V": {"mean": -0.666, "standard_error": 0.08, "cells": 123, "mean_from_the_stack_with_no_layer": -0.394}, "r2SCAN": {"vacuum_step_hafnia_less_silica_eV": -1.842, "slab_gap_eV": 0.996, "highest_filled_state_shares": {"O": 0.95, "Si": 0.04, "Hf": 0.0, "Ca": 0.02, "Sn": 0.0}, "lowest_empty_state_shares": {"O": 0.54, "Si": 0.0, "Hf": 0.06, "Ca": 0.01, "Sn": 0.39}, "threshold_shift_V": 0.249, "largest_force_left_eV_per_angstrom": 0.514, "dopants": {"Ca": {"effective_coordination_number": 4.34, "oxygen_bond_angstrom": 2.308, "share_of_its_oxygens_on_Si": 0.22, "share_of_its_oxygens_on_Hf": 0.78}, "Sn": {"effective_coordination_number": 4.72, "oxygen_bond_angstrom": 2.026, "share_of_its_oxygens_on_Si": 0.3, "share_of_its_oxygens_on_Hf": 0.9}}, "Si_O_Si_bridges": 43, "oxygens_on_one_Si": 10, "O_O_bonds": 0}, "structure_from_the_learned_potentials": {"cell_angstrom": [10.5, 10.5, 29.0], "elements": "O O O Si O O Si O O Si Si Si O O Si Si O Si O Si O Si Si Si O O Si O Si O O O Si Si O O Si O O Si O O Si O O O O O O O O O O Si O Si Si O O Si O O O O O O O O Si O O O O O O O Hf Hf Hf Hf Hf Hf O Hf O Hf O O O O Hf O Hf O O O Hf O O Hf O O O O O O Hf Hf O O O O Hf Hf O O O O O O O O O O Hf O O O O O Hf Hf Hf Hf O Hf O Hf O O O O O Hf O O Ca O Ca O O O Ca Ca Ca O Ca O Sn Sn O O", "tags": "100100001000001110111101111100100010100001000010111100110001100001110101211222212111111212221122221122111111212121212111212221212211222212121221111111111111111111", "positions_angstrom": [[0.023, 0.836, 13.209], [1.394, 6.51, 7.55], [8.62, 4.161, 5.292], [0.284, 6.557, 10.952], [8.257, 10.079, 8.832], [5.277, 7.773, 5.764], [3.845, 8.242, 6.332], [9.301, 0.424, 6.73], [5.003, 8.68, 9.952], [4.896, 7.31, 9.042], [1.675, 0.043, 8.918], [8.517, 4.153, 8.42], [9.757, 8.275, 7.464], [2.667, 0.768, 7.881], [8.245, 0.15, 10.409], [1.521, 4.11, 11.911], [4.545, 10.153, 12.147], [6.628, 7.547, 6.618], [4.685, 6.052, 9.969], [2.914, 1.64, 11.064], [6.54, 2.631, 9.521], [5.623, 9.403, 11.223], [4.367, 3.67, 6.335], [10.356, 7.298, 13.656], [9.201, 9.835, 11.461], [9.811, 6.945, 12.18], [5.408, 7.804, 13.441], [9.979, 8.858, 13.946], [2.022, 5.938, 6.167], [6.277, 7.185, 8.185], [6.687, 0.008, 10.779], [3.202, 4.806, 6.2], [3.911, 0.792, 6.87], [8.727, 9.536, 7.381], [0.908, 3.599, 13.295], [3.847, 7.892, 7.936], [9.386, 10.196, 13.091], [3.892, 2.138, 5.912], [4.679, 3.568, 7.924], [0.535, 7.675, 8.27], [0.061, 2.708, 6.461], [2.763, 5.164, 12.333], [7.195, 4.681, 5.962], [7.486, 8.92, 6.55], [1.434, 8.998, 8.514], [0.747, 5.16, 5.45], [8.033, 0.108, 13.797], [3.81, 9.864, 6.089], [10.267, 7.064, 9.547], [8.513, 1.726, 10.873], [3.99, 7.389, 12.671], [1.962, 2.949, 10.897], [7.202, 4.192, 7.5], [10.064, 4.243, 6.112], [5.99, 6.426, 13.952], [2.535, 6.8, 12.497], [5.148, 2.332, 8.853], [7.341, 6.294, 5.901], [0.371, 0.977, 8.716], [7.571, 3.06, 10.682], [2.213, 0.307, 10.423], [2.702, 7.331, 5.578], [9.688, 4.899, 7.563], [8.979, 2.593, 8.537], [5.714, 4.137, 5.484], [1.756, 7.252, 11.146], [6.854, 3.507, 12.036], [8.254, 4.43, 9.996], [9.943, 1.676, 7.585], [1.519, 7.305, 13.668], [5.21, 1.019, 7.866], [9.922, 6.322, 14.832], [9.958, 0.79, 23.708], [2.936, 2.476, 15.315], [9.527, 4.956, 17.318], [1.208, 3.183, 21.692], [2.961, 4.6, 22.173], [1.208, 1.937, 23.28], [8.214, 7.182, 23.283], [9.366, 1.955, 17.056], [6.46, 4.601, 22.173], [7.07, 8.288, 19.171], [6.596, 10.046, 20.015], [8.367, 4.999, 18.96], [5.857, 1.511, 17.825], [4.114, 0.209, 14.0], [0.019, 2.748, 15.526], [8.22, 8.431, 21.7], [7.822, 2.726, 15.858], [1.21, 5.71, 21.893], [9.961, 9.846, 22.186], [1.212, 8.432, 21.7], [1.1, 0.234, 18.88], [5.193, 4.282, 15.67], [9.964, 8.478, 23.662], [2.96, 8.48, 23.656], [8.21, 1.935, 23.278], [2.958, 3.233, 23.648], [2.13, 5.372, 15.476], [3.308, 4.081, 16.364], [9.959, 3.231, 23.653], [4.709, 0.462, 21.889], [8.654, 7.062, 19.195], [1.652, 8.77, 18.002], [4.473, 9.754, 17.474], [2.996, 9.794, 19.979], [3.627, 8.433, 18.549], [0.286, 4.748, 15.844], [4.711, 5.714, 21.885], [2.336, 1.787, 19.285], [6.457, 3.231, 23.644], [6.507, 4.753, 20.112], [2.958, 9.848, 22.182], [6.352, 3.372, 17.064], [2.964, 6.037, 23.701], [5.341, 7.413, 19.462], [8.212, 0.458, 21.894], [10.073, 4.56, 20.052], [3.065, 1.591, 12.696], [0.422, 0.467, 17.01], [2.959, 0.792, 23.704], [10.141, 9.728, 19.955], [1.207, 0.46, 21.895], [4.707, 3.188, 21.689], [6.459, 9.849, 22.181], [1.519, 4.01, 17.552], [6.461, 6.038, 23.7], [5.6, 1.009, 15.037], [8.215, 3.183, 21.692], [8.212, 5.711, 21.889], [6.292, 10.471, 16.664], [4.741, 5.343, 19.251], [4.708, 1.938, 23.274], [4.713, 7.184, 23.279], [9.96, 6.036, 23.705], [9.961, 4.598, 22.177], [4.458, 3.69, 18.13], [1.211, 7.183, 23.284], [6.655, 5.313, 17.721], [6.462, 8.48, 23.653], [3.86, 6.484, 17.719], [4.711, 8.436, 21.697], [6.457, 0.791, 23.702], [1.278, 3.494, 19.434], [0.47, 4.963, 11.026], [2.916, 4.716, 20.06], [5.317, 5.246, 11.925], [8.015, 3.041, 18.412], [5.76, 6.617, 16.163], [2.28, 10.458, 14.68], [5.024, 8.877, 14.599], [8.189, 0.381, 17.336], [4.457, 1.218, 19.544], [0.986, 9.169, 15.844], [7.286, 2.124, 13.815], [6.815, 8.527, 17.25], [8.159, 1.24, 19.734], [4.198, 2.032, 10.152], [1.392, 1.834, 14.223], [0.289, 7.611, 19.634], [10.295, 1.935, 19.008], [6.338, 8.309, 12.208]]}, "structure_after_r2SCAN": {"cell_angstrom": [10.5, 10.5, 29.0], "elements": "O O O Si O O Si O O Si Si Si O O Si Si O Si O Si O Si Si Si O O Si O Si O O O Si Si O O Si O O Si O O Si O O O O O O O O O O Si O Si Si O O Si O O O O O O O O Si O O O O O O O Hf Hf Hf Hf Hf Hf O Hf O Hf O O O O Hf O Hf O O O Hf O O Hf O O O O O O Hf Hf O O O O Hf Hf O O O O O O O O O O Hf O O O O O Hf Hf Hf Hf O Hf O Hf O O O O O Hf O O Ca O Ca O O O Ca Ca Ca O Ca O Sn Sn O O", "tags": "100100001000001110111101111100100010100001000010111100110001100001110101211222212111111212221122221122111111212121212111212221212211222212121221111111111111111111", "positions_angstrom": [[0.046, 0.427, 12.994], [1.394, 6.51, 7.55], [8.62, 4.161, 5.292], [0.236, 6.446, 10.907], [8.257, 10.079, 8.832], [5.277, 7.773, 5.764], [3.845, 8.242, 6.332], [9.301, 0.424, 6.73], [4.958, 8.673, 9.985], [4.896, 7.31, 9.042], [1.675, 0.043, 8.918], [8.517, 4.153, 8.42], [9.757, 8.275, 7.464], [2.667, 0.768, 7.881], [8.241, 0.054, 10.404], [1.496, 4.008, 11.936], [4.671, 10.163, 12.273], [6.628, 7.547, 6.618], [4.646, 6.057, 9.972], [2.91, 1.596, 11.01], [6.556, 2.578, 9.514], [5.619, 9.334, 11.265], [4.367, 3.67, 6.335], [10.16, 6.958, 13.577], [9.12, 9.595, 11.398], [9.657, 6.781, 12.067], [5.311, 7.72, 13.489], [9.855, 8.516, 13.95], [2.022, 5.938, 6.167], [6.277, 7.185, 8.185], [6.702, -0.072, 10.845], [3.202, 4.806, 6.2], [3.911, 0.792, 6.87], [8.727, 9.536, 7.381], [0.874, 3.383, 13.305], [3.847, 7.892, 7.936], [9.34, 9.852, 13.028], [3.892, 2.138, 5.912], [4.679, 3.568, 7.924], [0.535, 7.675, 8.27], [0.061, 2.708, 6.461], [2.733, 5.066, 12.36], [7.195, 4.681, 5.962], [7.486, 8.92, 6.55], [1.434, 8.998, 8.514], [0.747, 5.16, 5.45], [8.037, -0.176, 13.789], [3.81, 9.864, 6.089], [10.265, 6.992, 9.51], [8.521, 1.627, 10.898], [3.778, 7.482, 12.893], [1.933, 2.879, 10.892], [7.202, 4.192, 7.5], [10.064, 4.243, 6.112], [5.806, 6.264, 13.891], [2.449, 6.688, 12.533], [5.148, 2.332, 8.853], [7.341, 6.294, 5.901], [0.371, 0.977, 8.716], [7.611, 2.991, 10.651], [2.235, 0.247, 10.418], [2.702, 7.331, 5.578], [9.688, 4.899, 7.563], [8.979, 2.593, 8.537], [5.714, 4.137, 5.484], [1.678, 7.171, 11.199], [6.874, 3.417, 12.007], [8.262, 4.396, 10.01], [9.943, 1.676, 7.585], [1.334, 7.004, 13.7], [5.21, 1.019, 7.866], [9.754, 5.817, 14.609], [9.73, 0.004, 23.384], [2.959, 1.974, 15.129], [9.451, 4.459, 17.009], [0.981, 2.397, 21.368], [2.733, 3.814, 21.849], [0.981, 1.151, 22.956], [7.986, 6.396, 22.959], [9.28, 1.218, 16.73], [6.233, 3.815, 21.849], [7.133, 7.545, 19.049], [6.412, 9.233, 19.73], [8.285, 4.22, 18.554], [5.904, 0.738, 17.812], [4.07, 0.232, 14.054], [0.025, 2.112, 15.378], [7.992, 7.645, 21.377], [7.874, 2.233, 15.579], [0.982, 4.924, 21.569], [9.734, 9.06, 21.862], [0.984, 7.646, 21.376], [0.953, -0.371, 18.727], [5.107, 3.747, 15.449], [9.737, 7.692, 23.338], [2.732, 7.694, 23.332], [7.982, 1.149, 22.954], [2.73, 2.447, 23.324], [2.011, 4.942, 15.36], [3.237, 3.631, 16.184], [9.731, 2.445, 23.329], [4.481, -0.324, 21.565], [8.883, 6.362, 19.033], [1.504, 7.455, 18.12], [4.365, 8.908, 17.422], [2.713, 9.085, 19.716], [3.716, 7.601, 18.622], [0.197, 4.206, 15.495], [4.484, 4.928, 21.561], [2.202, 1.128, 18.992], [6.23, 2.446, 23.32], [6.39, 3.866, 19.823], [2.73, 9.062, 21.858], [6.222, 2.537, 16.686], [2.737, 5.252, 23.377], [5.462, 6.566, 19.281], [7.984, -0.328, 21.57], [9.944, 3.863, 19.742], [3.021, 1.478, 12.647], [0.456, -0.4, 16.868], [2.732, 0.006, 23.38], [9.896, 8.95, 19.669], [0.98, -0.326, 21.571], [4.479, 2.402, 21.366], [6.232, 9.063, 21.858], [1.396, 3.372, 17.27], [6.234, 5.252, 23.376], [5.583, 0.895, 15.236], [7.988, 2.397, 21.368], [7.985, 4.925, 21.565], [6.181, 9.726, 16.49], [4.678, 4.5, 19.018], [4.48, 1.152, 22.95], [4.485, 6.398, 22.956], [9.733, 5.25, 23.382], [9.734, 3.812, 21.854], [4.356, 2.915, 17.857], [0.984, 6.397, 22.96], [6.561, 4.527, 17.485], [6.235, 7.694, 23.329], [3.819, 5.756, 17.585], [4.483, 7.65, 21.373], [6.23, 0.005, 23.378], [1.135, 2.829, 19.111], [0.445, 4.858, 11.062], [2.748, 3.988, 19.76], [5.427, 5.184, 11.806], [8.003, 2.33, 18.036], [5.799, 5.96, 16.034], [2.283, 10.046, 14.485], [5.191, 8.854, 14.692], [8.097, -0.319, 16.979], [4.29, 0.629, 19.316], [1.276, 8.471, 15.577], [7.207, 1.777, 13.527], [6.845, 7.822, 17.152], [7.832, 0.628, 19.42], [4.212, 2.03, 10.169], [1.342, 1.435, 14.007], [0.152, 7.075, 19.471], [10.138, 1.182, 18.764], [6.229, 8.139, 12.215]]}, "run_times": ["melt and quench of 2 cells with the learned potential PET-MAD, 64 runs (162 atoms): 1,901 to 6,134 s each on 4 vCPUs (AMD EPYC, Intel Xeon).", "r²SCAN relaxation, 128 runs (162 atoms): 123 to 1,045 s each on 16 vCPUs (AMD EPYC, Intel Xeon).", "HSE06 single point, 4 runs (162 atoms): 644 to 1,051 s each on 16 vCPUs (Intel Xeon)."]}